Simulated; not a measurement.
{"formula": "Rb2TlPuCl6", "space_group": "P2_1/c", "property": "effective masses", "method": {"name": "r²SCAN+rVV10 without spin–orbit coupling or phonons, as the bare bands' conductivity masses, averaged over each edge's carriers at 300 K", "program": "The DFT code and BoltzTraP2 26.3.1"}, "notes": ["A carrier's mass is the harmonic mean over directions.", "The distance to the next band is the least at one k-point, among the states within 0.1 eV of the edge.", "A density-of-states mass is that of one band with both spins which would hold as many carriers.", "The moments are held in their order, which a real crystal may have lost at 300 K. Another order, even of nearly the same energy, can halve or double a heavy mass.", "Values are capped at 50 mₑ. A heavier mass is only rough, and the interpolation's noise can make it far too light.", "In reality an actinide's 5f bands are much changed by spin–orbit coupling and by correlation, which are left out, so the figures for any edge that is made of them are only a rough guide.", "Coordinates of k are in the reciprocal axes of the conventional cell.", "The remaining notes are on the crystal's structure and ground state.", "A partly filled 5f shell has several states in r²SCAN, and a calculation can end in one that is up to 0.1 eV per atom above the lowest, with another gap and another ranking of the magnetic orders.", "r²SCAN puts the filled 5f levels of plutonium too high and the empty ones too low, so the real gap may be much wider than r²SCAN's, as it was by 1.5 to 2 eV in our tests of three dioxides.", "With spin–orbit coupling a gap in r²SCAN+rVV10 is usually too narrow, so it needn't be nearer the real one than the gap without.", "r²SCAN+rVV10 can choose the wrong magnetic order, or give one to a crystal that really has none."], "caution": "Some of these results are doubtful; see the notes after them.", "values": {"electron_mass_mₑ": 31, "electron_masses_by_direction_mₑ": {"along b": 25, "normal to the ab plane": 34, "along a": 37}, "electron_density_of_states_mass_mₑ": 13, "effective_density_of_conduction_states_at_300_K_per_cm3": 1.2e+21, "conduction_bottom_at": "Γ", "distance_to_the_next_conduction_band_of_its_spin_eV": 0.0, "distance_to_the_conduction_bottom_of_the_other_spin_eV": 1.63, "hole_mass_mₑ": "over 50", "hole_masses_by_direction_mₑ": {"at 8° from a": "over 50", "across that direction": "over 50"}, "hole_density_of_states_mass_mₑ": 24, "effective_density_of_valence_states_at_300_K_per_cm3": 2.9e+21, "valence_top_at": "Γ", "distance_to_the_next_valence_band_of_its_spin_eV": 0.0, "distance_to_the_valence_top_of_the_other_spin_eV": 1.76}, "structure": {"cell": {"a": 7.454, "b": 8.258, "c": 12.727, "beta": 122.38}, "sites": [["Rb", "4e", 0.2083, 0.0861, 0.7463], ["Tl", "2a", 0, 0, 0], ["Pu", "2d", 0.5, 0, 0.5], ["Cl", "4e", 0.1506, 0.1697, 0.4498], ["Cl", "4e", 0.2701, 0.7176, 0.4306], ["Cl", "4e", 0.3969, 0.0533, 0.2644]], "relaxed_in": "r²SCAN+rVV10", "starting_structure": "a calculated one from the Alexandria database"}, "ground_state": {"method": "r²SCAN+rVV10", "program": "dft", "energy_above_hull_meV_per_atom": 46, "magnetic_order": "ferromagnetic", "kind_of_order_is_decided_in_this_method": false}, "notes_on_the_results": {"notes": ["Holes, whose edge lies at Γ: 70000 mₑ at 8° from a and over 100000 across that direction, with a harmonic mean of 96000. Their density-of-states mass, that of one band with both spins which would hold as many carriers as all their valleys do, is 23.7 mₑ. Two bands of one spin meet at the edge, to within 5 meV. The other spin's edge lies about 1.76 eV lower.", "HSE06 puts the valence top at zone-boundary point k = (0, 0.5, 0.5), so the holes' masses may differ from these.", "The gap of these bands, 1.13 eV, is well under HSE06's, 3.55, so their edges may be other states than the real ones, or have other shapes.", "The remaining notes are on the crystal's structure and ground state.", "The ground state's moments on plutonium are the spins alone, without the orbital moments that spin–orbit coupling brings. The real moments on plutonium, and their order, may be quite different, or they may vanish.", "The magnetic order is undecided, since the lowest states are too close to rank with confidence. The spins lie 7.4 Å or more apart and hardly couple, so they would be paramagnetic at all but the lowest temperatures."], "on_the_method": {"known_error": "We have no test on magnets or on bands as narrow as its electrons' and holes', whose masses depend strongly on the functional, and whose real carriers often hop as small polarons."}}, "run_times": {"this_property": ["r²SCAN+rVV10 single point with band energies, 4 runs (20 atoms, 60 k-points, spin-polarised): from 97 s (bands at 32 k-points) to 7.4 min (bands at 320 k-points) on 16 vCPUs (Intel Xeon), summing to 17 min.", "BoltzTraP2, band interpolation and Boltzmann transport (20 atoms, 10 bands, 81 irreducible k-points): 2 s on 4 vCPUs (Intel Xeon).", "Together these used 4.5 vCPU-hours."]}}